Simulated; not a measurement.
{"material": "amorphous SiO₂/largely crystalline HfO₂ with an oxide layer of Te", "family": "dipole layers between amorphous silica and largely crystalline hafnia", "design": {"dopant": "Te", "codopant": null, "share": 50}, "added_cations_1e14_per_cm2": {"Te": 7.26}, "method": "Learned potentials made this structure. NEP89 quenched the two films, and PET-MAD relaxed them, and then, with every mass set to 25 u, melted the middle of the stack at 5000 K, held it at 3200 K for 4.5 ps, cooled it to 1400 K in 9 ps and then to 100 K, and relaxed it. r²SCAN at 500 eV (PAW, Γ point, dipole correction) then relaxed it for up to 12 steps, towards 0.12 eV/Å. Atoms tagged 0 stayed where the potentials put them, and those tagged 2 moved as one body. The undoped stacks' and crystalline oxides' values were calculated beforehand in the DFT code, with the same PAW files. A threshold shift is the vacuum step of a blank, which is the same stack with a layer of HfO₂, less this stack's.", "check_against_measurements": "This method missed its check: for six elements, differences between mean shifts were 0.32 V off, where 0.25 was allowed and predicting no change gives 0.44. That supports a large change's direction, and not its size. The other quantities are unchecked. No measured shift was compared for Te.", "limits": "There is no silicon channel, gate metal or fixed charge, and the layer was put at the interface by hand. The potentials have no explicit long-range electrostatics. PET-MAD's energies favour large dipoles more than r²SCAN's do, so it probably exaggerates differences between layers. The slab's free faces can set its gap. The melt's height is fixed by an assumed volume for each oxide, which the added thickness mostly repeats.", "note": "This is one small glass. Its step scatters from glass to glass by 0.6 to 1.2 V, depending on the layer, so only the mean of many is a prediction. A state's shares are as the DFT code divides it among the atoms, and another division would give other shares.", "zero_of_the_shifts": "The blank only adds HfO₂ to HfO₂, which should shift nothing, yet its vacuum step lies 0.26 ± 0.05 V from that of the stack with no layer, for an unknown cause. So the zero of these shifts is unsure by about that much, and those from the blank were mostly more negative than the measured ones.", "threshold_shift_of_all_cells_V": {"mean": -0.907, "standard_error": 0.072, "cells": 128, "mean_from_the_stack_with_no_layer": -0.642}, "r2SCAN": {"vacuum_step_hafnia_less_silica_eV": -0.07, "slab_gap_eV": 2.376, "highest_filled_state_shares": {"Si": 0.0, "O": 0.74, "Hf": 0.06, "Te": 0.2}, "lowest_empty_state_shares": {"Si": 0.01, "O": 0.44, "Hf": 0.01, "Te": 0.54}, "threshold_shift_V": -1.952, "largest_force_left_eV_per_angstrom": 0.063, "dopants": {"Te": {"effective_coordination_number": 3.35, "oxygen_bond_angstrom": 1.936, "share_of_its_oxygens_on_Si": 0.32, "share_of_its_oxygens_on_Hf": 0.52}}, "Si_O_Si_bridges": 42, "oxygens_on_one_Si": 12, "O_O_bonds": 0}, "structure_from_the_learned_potentials": {"cell_angstrom": [10.5, 10.5, 30.0], "elements": "Si O Si O Si O Si Si O O O Si O Si O O O Si O O O O Si O Si O O O O Si O O O O O O Si Si Si Si Si O O O O O Si O O O O O O O O O Si O O O Si Si O O O Si O Si O O Si Si O O Hf Hf O O Hf O Hf O O O O Hf Hf O Hf O Hf O O Hf O O O O O Hf O Hf O O O O Hf O O O O Hf O O Hf O O Hf Hf O O Hf O Hf Hf O Hf O O O Hf O O O Hf O O O O O O Hf Hf O O O O O O O Te O O O Te O Te Te Te Te O O Te O O O O Te", "tags": "010100001111110111111101100110010010111010000111100000100001010011010010121221122121122112221112211121211111221211112211122212121221221222121222111111111111111111111111", "positions_angstrom": [[3.743, 9.258, 7.283], [6.46, 2.702, 10.798], [0.996, 9.025, 6.441], [5.4, 9.816, 13.253], [5.669, 6.847, 7.449], [3.729, 0.395, 7.496], [1.188, 6.043, 6.122], [9.689, 3.949, 5.89], [8.174, 9.435, 12.426], [2.643, 5.737, 12.013], [0.132, 5.792, 12.099], [8.726, 0.814, 9.322], [1.464, 7.18, 10.082], [10.167, 4.34, 11.487], [6.398, 7.084, 8.874], [5.968, 9.435, 10.8], [2.967, 4.266, 16.115], [4.834, 10.158, 11.768], [0.05, 4.453, 9.921], [8.411, 9.764, 9.755], [7.041, 5.002, 10.02], [0.424, 3.01, 11.996], [3.985, 4.706, 6.243], [0.741, 0.376, 12.502], [4.586, 4.695, 15.854], [5.349, 4.508, 5.317], [6.988, 3.467, 7.151], [9.271, 1.412, 10.784], [1.534, 0.565, 18.088], [10.188, 5.199, 8.556], [9.614, 4.097, 7.518], [1.25, 8.177, 12.462], [8.946, 6.193, 8.84], [3.477, 3.138, 6.482], [4.716, 7.247, 12.39], [4.702, 2.614, 8.563], [7.048, 4.098, 11.35], [9.554, 2.522, 15.051], [4.923, 2.474, 10.223], [4.295, 1.884, 7.179], [10.145, 1.577, 12.184], [2.595, 9.152, 6.133], [4.532, 5.652, 7.493], [8.241, 4.316, 5.185], [0.747, 9.041, 8.052], [4.553, 1.069, 10.948], [1.391, 6.745, 11.664], [7.842, 7.451, 10.899], [9.988, 1.44, 16.187], [8.18, 1.117, 6.147], [0.695, 7.567, 5.774], [9.844, 1.242, 8.156], [0.072, 10.287, 5.953], [0.232, 5.026, 5.304], [1.339, 9.759, 10.308], [2.716, 5.594, 5.718], [6.854, 4.629, 6.0], [5.634, 1.477, 6.366], [7.288, 1.22, 8.558], [9.328, 1.781, 13.591], [9.772, 1.103, 6.505], [7.557, 9.073, 10.974], [5.046, 8.304, 6.946], [3.22, 8.6, 8.676], [8.58, 4.146, 11.88], [7.618, 6.451, 9.661], [6.85, 6.189, 6.509], [1.698, 8.592, 9.264], [0.929, 5.877, 7.733], [10.278, 2.436, 5.706], [1.662, 9.685, 11.88], [7.044, 1.832, 7.061], [0.374, 4.903, 17.141], [3.104, 3.169, 22.802], [2.94, 10.17, 20.743], [1.855, 6.66, 24.389], [5.959, 4.915, 24.812], [9.519, 3.13, 19.144], [8.308, 10.292, 20.623], [0.709, 4.911, 24.815], [1.856, 3.163, 24.389], [7.241, 0.938, 16.658], [8.354, 3.162, 22.803], [8.541, 8.483, 17.685], [9.184, 6.113, 18.804], [9.767, 8.411, 23.284], [7.106, 3.163, 24.389], [6.813, 3.069, 18.79], [2.896, 3.214, 20.695], [0.711, 8.411, 24.809], [4.518, 8.415, 23.284], [5.633, 10.164, 22.999], [4.094, 6.698, 19.03], [8.135, 3.16, 20.608], [0.432, 3.45, 14.801], [0.711, 1.413, 24.812], [8.353, 6.666, 22.802], [9.576, 1.422, 21.144], [9.516, 4.924, 21.089], [5.453, 1.402, 19.508], [3.152, 4.916, 24.761], [5.405, 4.992, 19.435], [0.381, 6.659, 22.999], [6.648, 9.932, 19.599], [4.132, 10.282, 19.154], [4.294, 4.853, 21.126], [5.275, 8.484, 19.212], [9.033, 8.406, 21.02], [0.384, 3.163, 22.998], [3.102, 10.162, 22.801], [7.021, 1.51, 20.856], [9.768, 4.911, 23.286], [9.31, 6.79, 15.614], [1.652, 4.823, 20.944], [0.334, 1.574, 19.396], [6.573, 6.981, 19.606], [8.403, 1.416, 24.76], [1.854, 10.161, 24.386], [0.346, 4.764, 19.381], [1.752, 1.338, 20.808], [3.266, 9.825, 16.262], [9.768, 1.414, 23.285], [5.96, 1.413, 24.814], [7.104, 6.664, 24.388], [8.873, 10.311, 16.867], [3.153, 8.413, 24.759], [8.238, 6.554, 20.619], [3.152, 1.415, 24.754], [4.379, 8.571, 21.108], [8.4, 4.914, 24.757], [4.518, 4.914, 23.285], [1.728, 8.67, 20.368], [8.403, 8.414, 24.761], [8.352, 10.165, 22.803], [6.659, 2.929, 16.735], [5.632, 3.164, 23.0], [3.103, 6.664, 22.802], [5.961, 8.416, 24.812], [8.26, 9.511, 15.08], [0.379, 10.162, 22.999], [6.988, 4.816, 20.727], [4.52, 1.413, 23.283], [7.106, 10.164, 24.39], [5.632, 6.665, 22.998], [9.31, 0.245, 18.867], [1.571, 3.18, 19.051], [4.288, 1.428, 21.178], [5.598, 8.966, 17.205], [0.35, 9.49, 16.211], [8.282, 3.322, 15.612], [8.672, 8.148, 13.918], [4.346, 3.178, 19.3], [5.443, 4.82, 17.265], [5.923, 4.83, 12.315], [1.633, 0.38, 16.24], [3.99, 3.687, 10.831], [5.106, 7.833, 14.128], [4.438, 5.585, 11.228], [5.183, 10.497, 16.213], [2.559, 6.845, 20.415], [1.378, 6.469, 18.966], [4.563, 6.02, 14.92], [1.279, 4.981, 15.542], [6.949, 7.273, 14.027], [4.972, 1.504, 17.374], [3.256, 9.724, 12.007], [5.35, 3.39, 15.272], [9.932, 7.267, 17.36]]}, "structure_after_r2SCAN": {"cell_angstrom": [10.5, 10.5, 30.0], "elements": "Si O Si O Si O Si Si O O O Si O Si O O O Si O O O O Si O Si O O O O Si O O O O O O Si Si Si Si Si O O O O O Si O O O O O O O O O Si O O O Si Si O O O Si O Si O O Si Si O O Hf Hf O O Hf O Hf O O O O Hf Hf O Hf O Hf O O Hf O O O O O Hf O Hf O O O O Hf O O O O Hf O O Hf O O Hf Hf O O Hf O Hf Hf O Hf O O O Hf O O O Hf O O O O O O Hf Hf O O O O O O O Te O O O Te O Te Te Te Te O O Te O O O O Te", "tags": "010100001111110111111101100110010010111010000111100000100001010011010010121221122121122112221112211121211111221211112211122212121221221222121222111111111111111111111111", "positions_angstrom": [[3.743, 9.258, 7.283], [6.466, 2.758, 10.816], [0.996, 9.025, 6.441], [5.431, 9.958, 13.168], [5.669, 6.847, 7.449], [3.729, 0.395, 7.496], [1.188, 6.043, 6.122], [9.689, 3.949, 5.89], [8.137, 9.583, 12.335], [2.725, 5.82, 12.029], [0.195, 5.812, 12.089], [8.73, 0.826, 9.319], [1.479, 7.196, 10.082], [10.202, 4.369, 11.484], [6.398, 7.084, 8.874], [5.956, 9.523, 10.701], [2.999, 4.42, 15.891], [4.84, 10.242, 11.696], [0.075, 4.48, 9.914], [8.431, 9.767, 9.686], [7.061, 5.033, 10.023], [0.477, 3.02, 11.902], [3.985, 4.706, 6.243], [0.738, 0.406, 12.48], [4.602, 4.889, 15.637], [5.349, 4.508, 5.317], [6.988, 3.467, 7.151], [9.262, 1.433, 10.772], [1.654, 0.905, 17.883], [10.188, 5.199, 8.556], [9.614, 4.097, 7.518], [1.296, 8.213, 12.457], [8.946, 6.193, 8.84], [3.477, 3.138, 6.482], [4.802, 7.393, 12.274], [4.702, 2.614, 8.563], [7.063, 4.154, 11.369], [9.649, 2.89, 14.906], [4.929, 2.557, 10.222], [4.295, 1.884, 7.179], [10.164, 1.622, 12.158], [2.595, 9.152, 6.133], [4.532, 5.652, 7.493], [8.241, 4.316, 5.185], [0.747, 9.041, 8.052], [4.524, 1.159, 10.924], [1.441, 6.781, 11.669], [7.83, 7.513, 10.88], [10.12, 1.946, 16.134], [8.18, 1.117, 6.147], [0.695, 7.567, 5.774], [9.844, 1.242, 8.156], [0.072, 10.287, 5.953], [0.232, 5.026, 5.304], [1.336, 9.78, 10.297], [2.716, 5.594, 5.718], [6.854, 4.629, 6.0], [5.634, 1.477, 6.366], [7.288, 1.22, 8.558], [9.396, 1.944, 13.564], [9.772, 1.103, 6.505], [7.54, 9.14, 10.916], [5.046, 8.304, 6.946], [3.22, 8.6, 8.676], [8.61, 4.195, 11.873], [7.63, 6.484, 9.668], [6.85, 6.189, 6.509], [1.7, 8.605, 9.27], [0.929, 5.877, 7.733], [10.278, 2.436, 5.706], [1.672, 9.724, 11.868], [7.044, 1.832, 7.061], [0.447, 5.238, 16.89], [3.203, 3.617, 22.534], [3.053, 10.618, 20.467], [1.954, 7.109, 24.121], [6.058, 5.364, 24.544], [9.636, 3.569, 18.904], [8.415, 10.734, 20.366], [0.808, 5.36, 24.547], [1.955, 3.612, 24.12], [7.382, 1.312, 16.349], [8.453, 3.611, 22.535], [8.76, 8.919, 17.525], [9.332, 6.549, 18.552], [9.866, 8.86, 23.016], [7.205, 3.612, 24.121], [6.958, 3.457, 18.53], [3.004, 3.63, 20.428], [0.81, 8.86, 24.541], [4.617, 8.864, 23.016], [5.732, 10.613, 22.731], [4.204, 7.165, 18.732], [8.242, 3.595, 20.359], [0.481, 3.826, 14.523], [0.81, 1.862, 24.544], [8.452, 7.115, 22.534], [9.681, 1.86, 20.873], [9.609, 5.377, 20.826], [5.578, 1.83, 19.262], [3.251, 5.365, 24.493], [5.5, 5.44, 19.179], [0.48, 7.108, 22.731], [6.772, 10.375, 19.312], [4.255, 10.722, 18.883], [4.392, 5.306, 20.834], [5.4, 8.938, 18.929], [9.135, 8.848, 20.754], [0.483, 3.612, 22.73], [3.201, 10.611, 22.533], [7.124, 1.943, 20.618], [9.867, 5.36, 23.018], [9.292, 7.096, 15.491], [1.744, 5.206, 20.692], [0.438, 2.003, 19.129], [6.696, 7.433, 19.323], [8.502, 1.865, 24.492], [1.954, 10.61, 24.118], [0.47, 5.165, 19.149], [1.843, 1.761, 20.55], [3.392, 10.273, 15.971], [9.868, 1.862, 23.017], [6.059, 1.862, 24.546], [7.203, 7.113, 24.12], [9.038, 10.722, 16.625], [3.252, 8.862, 24.491], [8.34, 6.999, 20.37], [3.251, 1.864, 24.486], [4.487, 9.012, 20.819], [8.499, 5.363, 24.489], [4.617, 5.363, 23.017], [1.866, 9.102, 20.008], [8.502, 8.862, 24.493], [8.451, 10.614, 22.535], [6.778, 3.307, 16.505], [5.731, 3.612, 22.732], [3.202, 7.112, 22.534], [6.06, 8.865, 24.543], [8.346, 9.767, 14.927], [0.478, 10.611, 22.731], [7.092, 5.255, 20.436], [4.619, 1.862, 23.015], [7.205, 10.612, 24.122], [5.731, 7.114, 22.729], [9.402, 0.694, 18.61], [1.694, 3.584, 18.768], [4.385, 1.859, 20.908], [5.714, 9.389, 16.892], [0.484, 9.979, 15.898], [8.37, 3.736, 15.355], [8.65, 8.317, 13.858], [4.47, 3.604, 19.037], [5.486, 5.144, 16.999], [5.934, 4.928, 12.298], [1.792, 0.835, 16.038], [4.028, 3.806, 10.783], [5.063, 7.993, 14.038], [4.487, 5.697, 11.201], [5.341, 10.928, 15.909], [2.679, 7.306, 20.103], [1.526, 6.848, 18.663], [4.465, 6.187, 14.679], [1.389, 5.281, 15.334], [6.908, 7.494, 14.056], [5.143, 1.886, 17.125], [3.27, 9.777, 11.956], [5.42, 3.637, 15.037], [10.073, 7.662, 17.142]]}, "run_times": ["melt and quench of 2 cells with the learned potential PET-MAD, 64 runs (168 atoms): 2,813 to 6,024 s each on 4 vCPUs (AMD EPYC, Intel Xeon).", "r²SCAN relaxation, 128 runs (168 atoms): 122 to 810 s each on 16 vCPUs (AMD EPYC, Intel Xeon).", "HSE06 single point, 4 runs (168 atoms): 427 to 714 s each on 16 vCPUs (AMD EPYC, Intel Xeon)."]}